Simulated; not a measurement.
{"series": "Exchange of hydroxide, oxide or water for HF, to give M(IV) with 1 × fluoride, at a net charge of −2", "what_changes": "the element M", "about": "These values are gathered from the members' own records, and the series may have further members that aren't given here. A pair of members is compared in the methods that have both. The methods disagree on it if two put it in opposite orders, each by more than any stated margin, and it's otherwise too close to tell if one is within that margin. Signs are counted likewise. A percentage is null where the mean size is within the margin. Agreement between methods doesn't show that they're right.", "quantities": [{"quantity": "log₁₀ K of exchange, with 12 outer waters", "methods_and_checks": ["Single points in def2-TZVPD and SMD water, with any CCSD(T) in a local approximation (DLPNO) and near its basis limit, on B3LYP-D4's structures and vibrations of the lowest forms that a learned potential proposed, at 25 °C. Any CCSD(T) has ωB97M-V's outer waters. All methods share their arrangements, which scatter by about 6 kJ/mol a solute, so small differences between members may be chance. We found too few measured constants of this sort to check it. As a rough guide, this is the check of our binding constants. Against 553 binding constants that were measured, or follow from measured constants, ωB97M-V's values with 12 outer waters were 2.5 powers of ten off on average (50% of their mean size), with a mean error of +1.8.", {"for": ["Ti"], "about": "The local approximation can err more for a metal's oxo ions than for other species. On seven such reactions it was within 0.04 eV of canonical CCSD(T) for four, and off by 1.0, 2.2 and 2.3 powers of ten for the rest, the last being for HMnO₄'s pKa with no outer waters, which it puts at −2.0 against the canonical −4.3 (about 50% off)."}], "members": [{"member": "Si", "note": "[SiO₂(OH)₂]²⁻ + HF ⇌ [SiO₂F(OH)]²⁻ + H₂O.", "ωB97M-V": 5.2, "PBE0-D3(BJ)": 4.6, "r²SCAN-D4": 3.6, "CCSD(T)": 4.9}, {"member": "Ti", "note": "[TiO(OH)₄]²⁻ + HF ⇌ [TiOF(OH)₃]²⁻ + H₂O.", "ωB97M-V": 8.8, "PBE0-D3(BJ)": 8.5, "r²SCAN-D4": 7.5, "CCSD(T)": 8.4}, {"member": "Ge", "note": "[Ge(OH)₆]²⁻ + HF ⇌ [GeF(OH)₅]²⁻ + H₂O.", "ωB97M-V": 6.1, "PBE0-D3(BJ)": 5.2, "r²SCAN-D4": 4.4, "CCSD(T)": 5.7}, {"member": "Sn", "note": "[Sn(OH)₆]²⁻ + HF ⇌ [SnF(OH)₅]²⁻ + H₂O.", "ωB97M-V": 7.2, "PBE0-D3(BJ)": 6.4, "r²SCAN-D4": 5.7, "CCSD(T)": 6.8}, {"member": "Hf", "note": "[Hf(OH)₆]²⁻ + HF ⇌ [HfF(OH)₅]²⁻ + H₂O. Its record lists a doubt.", "ωB97M-V": 10.1, "PBE0-D3(BJ)": 8.9, "r²SCAN-D4": 8.6, "CCSD(T)": 9.9}], "agreement": {"margin": 0.5, "all methods": {"on_each_member's_sign": {"agree": 5, "disagree": 0}, "on_each_pair's_order": {"agree": 9, "disagree": 0, "too_close_to_tell": 1}}, "PBE0-D3(BJ) against ωB97M-V": {"on_each_member's_sign": {"agree": 5, "disagree": 0}, "on_each_pair's_order": {"agree": 9, "disagree": 0, "too_close_to_tell": 1}, "mean_difference": -0.76, "mean_absolute_difference_as_percent_of_the_mean_size": 10.2, "mean_absolute_difference_in_changes_between_members_as_percent_of_their_mean_size": 16.8}, "r²SCAN-D4 against ωB97M-V": {"on_each_member's_sign": {"agree": 5, "disagree": 0}, "on_each_pair's_order": {"agree": 10, "disagree": 0}, "mean_difference": -1.52, "mean_absolute_difference_as_percent_of_the_mean_size": 20.3, "mean_absolute_difference_in_changes_between_members_as_percent_of_their_mean_size": 7.2}, "CCSD(T) against ωB97M-V": {"on_each_member's_sign": {"agree": 5, "disagree": 0}, "on_each_pair's_order": {"agree": 10, "disagree": 0}, "mean_difference": -0.34, "mean_absolute_difference_as_percent_of_the_mean_size": 4.5, "mean_absolute_difference_in_changes_between_members_as_percent_of_their_mean_size": 4.0}}}, {"quantity": "log₁₀ K of exchange, with no outer waters", "methods_and_checks": ["Single points in def2-TZVPD and SMD water, with any CCSD(T) in a local approximation (DLPNO) and near its basis limit, on B3LYP-D4's structures and vibrations of the lowest forms that a learned potential proposed, at 25 °C. Each species' form was chosen by ωB97M-V, allowing for outer waters, and so needn't be its lowest without them, or in another method. We found too few measured constants of this sort to check it. As a rough guide, this is the check of our binding constants. Against 553 binding constants that were measured, or follow from measured constants, ωB97M-V's values with no outer waters were 9.3 powers of ten off on average (185% of their mean size), with a mean error of +9.3.", {"for": ["Ti"], "about": "The local approximation can err more for a metal's oxo ions than for other species. On seven such reactions it was within 0.04 eV of canonical CCSD(T) for four, and off by 1.0, 2.2 and 2.3 powers of ten for the rest, the last being for HMnO₄'s pKa with no outer waters, which it puts at −2.0 against the canonical −4.3 (about 50% off)."}], "members": [{"member": "Si", "note": "[SiO₂(OH)₂]²⁻ + HF ⇌ [SiO₂F(OH)]²⁻ + H₂O.", "ωB97M-V": 10.4, "PBE0-D3(BJ)": 10.2, "r²SCAN-D4": 10.7, "LC-ωPBE-D3(BJ)": 10.4, "CCSD(T)": 10.2}, {"member": "Ti", "note": "[TiO(OH)₄]²⁻ + HF ⇌ [TiOF(OH)₃]²⁻ + H₂O.", "ωB97M-V": 13.1, "PBE0-D3(BJ)": 13.1, "r²SCAN-D4": 13.5, "LC-ωPBE-D3(BJ)": 13.6, "CCSD(T)": 12.7}, {"member": "Ge", "note": "[Ge(OH)₆]²⁻ + HF ⇌ [GeF(OH)₅]²⁻ + H₂O.", "ωB97M-V": 11.5, "PBE0-D3(BJ)": 11.4, "r²SCAN-D4": 11.8, "LC-ωPBE-D3(BJ)": 11.8, "CCSD(T)": 11.1}, {"member": "Sn", "note": "[Sn(OH)₆]²⁻ + HF ⇌ [SnF(OH)₅]²⁻ + H₂O.", "ωB97M-V": 11.2, "PBE0-D3(BJ)": 11.1, "r²SCAN-D4": 11.5, "LC-ωPBE-D3(BJ)": 11.7, "CCSD(T)": 10.7}, {"member": "Hf", "note": "[Hf(OH)₆]²⁻ + HF ⇌ [HfF(OH)₅]²⁻ + H₂O. Its record lists a doubt.", "ωB97M-V": 13.9, "PBE0-D3(BJ)": 13.9, "r²SCAN-D4": 14.2, "LC-ωPBE-D3(BJ)": 14.5, "CCSD(T)": 13.7}], "agreement": {"margin": 0.5, "all methods": {"on_each_member's_sign": {"agree": 5, "disagree": 0}, "on_each_pair's_order": {"agree": 8, "disagree": 0, "too_close_to_tell": 2}}, "PBE0-D3(BJ) against ωB97M-V": {"on_each_member's_sign": {"agree": 5, "disagree": 0}, "on_each_pair's_order": {"agree": 9, "disagree": 0, "too_close_to_tell": 1}, "mean_difference": -0.08, "mean_absolute_difference_as_percent_of_the_mean_size": 0.7, "mean_absolute_difference_in_changes_between_members_as_percent_of_their_mean_size": 5.6}, "r²SCAN-D4 against ωB97M-V": {"on_each_member's_sign": {"agree": 5, "disagree": 0}, "on_each_pair's_order": {"agree": 9, "disagree": 0, "too_close_to_tell": 1}, "mean_difference": 0.32, "mean_absolute_difference_as_percent_of_the_mean_size": 2.7, "mean_absolute_difference_in_changes_between_members_as_percent_of_their_mean_size": 2.2}, "LC-ωPBE-D3(BJ) against ωB97M-V": {"on_each_member's_sign": {"agree": 5, "disagree": 0}, "on_each_pair's_order": {"agree": 9, "disagree": 0, "too_close_to_tell": 1}, "mean_difference": 0.38, "mean_absolute_difference_as_percent_of_the_mean_size": 3.2, "mean_absolute_difference_in_changes_between_members_as_percent_of_their_mean_size": 15.7}, "CCSD(T) against ωB97M-V": {"on_each_member's_sign": {"agree": 5, "disagree": 0}, "on_each_pair's_order": {"agree": 8, "disagree": 0, "too_close_to_tell": 2}, "mean_difference": -0.34, "mean_absolute_difference_as_percent_of_the_mean_size": 2.8, "mean_absolute_difference_in_changes_between_members_as_percent_of_their_mean_size": 9.0}}}, {"quantity": "the product's shortest bond from the centre to that ligand, in Å", "methods_and_checks": ["B3LYP-D4 in C-PCM water, with no outer waters. Each species' form was chosen by ωB97M-V, allowing for outer waters, and so needn't be its lowest without them, or in another method."], "members": [{"member": "Si", "note": "In [SiO₂F(OH)]²⁻.", "B3LYP-D4": 1.686}, {"member": "Ti", "note": "In [TiOF(OH)₃]²⁻.", "B3LYP-D4": 1.942}, {"member": "Ge", "note": "In [GeF(OH)₅]²⁻.", "B3LYP-D4": 1.899}, {"member": "Sn", "note": "In [SnF(OH)₅]²⁻.", "B3LYP-D4": 2.076}, {"member": "Hf", "note": "In [HfF(OH)₅]²⁻.", "B3LYP-D4": 2.065}]}]}